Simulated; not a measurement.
{"formula": "BaInIrO6", "space_group": "P312", "property": "orbital make-up of the electronic states", "method": {"name": "r²SCAN, with Löwdin's projections of the states", "program": "our DFT code", "known_error": "In our tests on 61 crystals, our DFT code and VASP agreed within 0.05 eV on a centre and 1 point on a share nine times in ten, but another choice of orbitals often changes a share by 10 to 60% of itself, and typically moves a centre by 0.1 eV, or by 0.3 for an early metal's d and 0.7 for a metal's p."}, "notes": ["Our DFT code projects the states on free atoms' orbitals, made orthogonal by Löwdin's method, and our own script averages over energy, so counts and shares are approximate.", "A shell's centre is the mean energy of the middle 80% of its filled states, over all its element's atoms, and its marks are the means around their 10% and 90% points. Its count includes its share of the bonds, so a formally empty shell has one too.", "What a shell has below the lowest energy that is counted, as in the 2s bands of N, O and F, is left out, so its count can be short.", "Energies are from the Fermi level, and states are counted down to −12 eV, or −17 for Ba 5p and In 5s. A shell may have gaps between its marks, so its centre is a mean and needn't be a level. Weight in a distant band can pull a mark far out, and the centre too.", "Densities of states are of both spins, and are converged to about 5%, except beside narrow peaks and in dips. Those at the Fermi level are averaged over about 0.1 eV, so beside a steep edge they take in its tail.", "The rest of the states lies in shells that aren't named, such as most elements' outer s, or in no orbital, as between the atoms. Most metals' empty p shells aren't projected on, so their neighbours' counts and shares take in part of that weight.", "The empty d shell of Ba is projected on for the shares, and not for the counts.", "The d shell of Ba is wide enough to take in part of the neighbours' states, so its weight at the Fermi level can be too high.", "These states are calculated without spin–orbit coupling, which would split Ba 5p, In 5p and Ir 5d.", "The remaining notes are on the crystal's structure and ground state.", "Without a U, r²SCAN can turn an insulating oxide or halide with moments into a metal.", "The magnetic orders were compared without spin–orbit coupling, which is strong on Ir, and can change which is lowest.", "r²SCAN can give a metal moments that are too large, or that the real one lacks, and can choose the wrong order."], "caution": "The crystal's structure or ground state is in some doubt; see the notes after the results.", "values": {"filled_shells": {"Ba 5p": {"electrons_per_atom": 5.9, "centre_eV": -10.88, "lower_mark_eV": -10.9, "upper_mark_eV": -10.0}, "In 5s": {"electrons_per_atom": 0.5, "centre_eV": -4.88, "lower_mark_eV": -6.9, "upper_mark_eV": -2.6}, "In 5p": {"electrons_per_atom": 0.6, "centre_eV": -3.78, "lower_mark_eV": -6.6, "upper_mark_eV": -1.5}, "Ir 5d": {"electrons_per_atom": 5.8, "centre_eV": -5.57, "lower_mark_eV": -6.7, "upper_mark_eV": -1.0}, "O 2p": {"electrons_per_atom": 4.9, "centre_eV": -2.75, "lower_mark_eV": -6.1, "upper_mark_eV": -0.9}}, "states_at_the_fermi_level_per_eV_per_atom": 0.62, "mean_states_per_eV_per_atom_in_ranges_from_the_fermi_level": {"−1.5 to 0 eV": 0.6, "−0.3 to 0 eV": 0.59, "0 to 0.3 eV": 0.36, "0 to 1.5 eV": 0.3}, "shares_at_the_fermi_level_percent": {"O 2p": 59, "Ir 5d": 35, "Ba 5d": 2, "In 5p": 1, "In 5s": 1, "the rest": 3}, "states_at_the_fermi_level_per_eV_per_atom_of_its_element": {"Ba 5d": 0.11, "In 5s": 0.036, "In 5p": 0.074, "Ir 5d": 1.94, "O 2p": 0.55}}, "structure": {"cell": {"a": 5.464, "c": 5.582}, "sites": [["Ba", "1a", 0, 0, 0], ["In", "1d", "1/3", "2/3", 0.5], ["Ir", "1f", "2/3", "1/3", 0.5], ["O", "6l", 0.4004, 0.0349, 0.6965]], "relaxed_in": "r²SCAN", "starting_structure": "a calculated one from the Alexandria database"}, "ground_state": {"method": "r²SCAN", "program": "our DFT code", "energy_above_hull_meV_per_atom": 123, "magnetic_order": "antiferromagnetic"}, "notes_on_the_results": {"notes": ["Within 1.5 eV of the Fermi level the density of states, per eV and atom and averaged over about 0.1 eV, is highest (1.06) at −0.85 eV. It stays above half of that from −1.18 to −0.73 eV. Within 1.5 eV of the Fermi level it is lowest (0.000) at the upper end of that range.", "The remaining notes are on the crystal's structure and ground state.", "In its magnetic order, a distortion strains the crystal by up to 0.5% and shifts atoms by up to 0.03 Å, which is averaged out in the structure that is given.", "Spin–orbit coupling takes the ground state's density of states at the Fermi level from 0.62 to 0.40 per eV per atom. So large a change may come from a sharp peak, and is then unreliable."]}, "run_times": {"this_property": ["Our DFT code, r²SCAN single point with density of states, 2 runs (18 atoms, 175 k-points, 1,134-point k-mesh for the density of states, spin-polarised): 2.1 to 2.2 min each on 16 vCPUs (AMD EPYC).", "Of these, the runs added for the analysis of the shells (methods run: r²SCAN) used 35 vCPU-minutes.", "Of these, the runs added for the analysis of the Fermi level (methods run: r²SCAN) used 34 vCPU-minutes.", "A calculation may also rest on runs that weren't added for it."]}}